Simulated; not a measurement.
{"formula": "CdBeSe2", "space_group": "Pmn2_1", "property": "dielectric response", "method": {"name": "r²SCAN perturbation theory, at 0 K", "program": "dft", "known_error": "In our tests against measurements, in r²SCAN, electronic permittivities of main-group and closed-shell compounds were typically 4% too high (65 crystals), and static ones under 20 were 4% off (85, mostly measured at room temperature)."}, "notes": ["The indices and the reflectance, at normal incidence, hold well below the gap and above the vibrations, and the polarisability is by Clausius and Mossotti's relation. A single permittivity is a mean over directions, and the single index and the reflectance follow from the mean electronic permittivity. The principal indices are listed lowest first, and the birefringence is their spread.", "Tensors have x along a and y in the plane of a and b, and a Born tensor is that of the atom at its site's listed position, with a row for each direction of the field. An element's sites are numbered in the structure's order.", "The listed frequencies are harmonic, at Γ and transverse, with each degenerate set given once. Stability away from Γ wasn't calculated.", "The static permittivity is for a cell that keeps its shape, so it leaves out any part from a piezoelectric strain.", "The remaining notes are on the crystal's structure and ground state.", "The gap in r²SCAN is typically 20 to 30% too narrow, by our tests."], "caution": "Some of these results are doubtful; see the notes after them.", "values": {"static_permittivity": 9.42, "electronic_permittivity": 6.15, "ionic_permittivity": 3.27, "refractive_index": 2.48, "principal_refractive_indices": [2.43, 2.462, 2.544], "birefringence": 0.114, "reflectance_below_the_gap": 0.181, "electronic_polarisability_Å3_per_formula_unit": 13.4, "static_permittivity_tensor": [[9.57, 0, 0], [0, 9.69, 0], [0, 0, 9.0]], "electronic_permittivity_tensor": [[5.91, 0, 0], [0, 6.47, 0], [0, 0, 6.06]], "born_charges_e": [{"site": "Cd", "mean": 2.17, "tensor": [[2.04, 0, 0], [0, 2.3, 0.09], [0, -0.15, 2.17]]}, {"site": "Be", "mean": 1.81, "tensor": [[1.84, 0, 0], [0, 1.86, 0.02], [0, 0.3, 1.73]]}, {"site": "Se1", "mean": -1.94, "tensor": [[-2.05, 0, 0], [0, -1.8, 0.16], [0, 0.14, -1.97]]}, {"site": "Se2", "mean": -2.04, "tensor": [[-1.83, 0, 0], [0, -2.36, -0.27], [0, -0.18, -1.93]]}], "infrared_active_frequencies_cm-1": [61, 68, 85, 117, 140, 166, 170, 185, 188, 199, 201, 207, 386, 433, 473, 490, 513], "permittivity_that_each_adds": [0.07, 0.29, 0.08, 0.23, 0.38, 0.03, 0.39, 0.14, 0.0, 0.3, 0.08, 0.02, 0.54, 0.22, 0.36, 0.13, 0.01], "other_optical_frequencies_cm-1": [40, 121, 178, 336], "highest_polar_longitudinal_frequency_cm-1": 519}, "structure": {"cell": {"a": 3.918, "b": 8.101, "c": 5.614}, "sites": [["Cd", "2a", 0, 0.1479, 0], ["Be", "2a", 0, 0.6087, 0.001], ["Se", "2a", 0, 0.4086, 0.2799], ["Se", "2a", 0, 0.8492, 0.1897]], "relaxed_in": "r²SCAN", "starting_structure": "a calculated one from the Alexandria database"}, "ground_state": {"method": "r²SCAN", "program": "dft", "energy_above_hull_meV_per_atom": 57, "magnetic_order": "none"}, "notes_on_the_results": {"notes": ["The k-mesh may be coarse for the vibrations. It wasn't refined further, since a small error in their forces would change the static permittivity by under 4%.", "Of the 3.27 that the ions add to the mean permittivity, 0.54 comes from the vibration at 386 cm⁻¹ (kinetic energy 91% Be), 0.39 from that at 170 cm⁻¹ (67% Se and 33% Cd) and 0.38 from that at 140 cm⁻¹ (51% Cd and 47% Se). The lowest vibration that adds 0.1 or more is at 68 cm⁻¹ (67% Se and 27% Cd), and adds 0.29. The polar vibrations' mean frequency, weighted by what each adds and taken over inverse squares, is 149 cm⁻¹. That leaves out those under 68 cm⁻¹, which together add only 0.07.", "The lowest optical vibration's kinetic energy is 69% Cd and 31% Se, and the highest one's 98% Be."]}, "run_times": {"this_property": ["r²SCAN DFPT Γ-point phonons, permittivity and Born charges with their ground state (8 atoms, 96 k-points, further k-points of its own for the field's response): 57 s on 16 vCPUs (Intel Xeon)."]}}